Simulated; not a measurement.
{"film": "amorphous In–Ga–Zn oxide (In:Ga:Zn = 1:4:1)", "defect": "one added H", "method": "Plane-wave PAW DFT in VASP 6.6.1, with the potentials In_d, Ga_d_GW, Zn, O and H, at 450 eV, in a periodic amorphous cell of about 72 metal atoms, made self-consistent at the one k-point (¼, ¼, ¼). Each run begins with a rough one in PBEsol, which in a charged cell gives a BRMIX warning, as it starts from neutral atoms. Every run is a single point at a structure that r²SCAN relaxed in our DFT code, in a cell that a learned potential had quenched. A defect's structure is a minimum from a search about one site. It needn't be the lowest there, nor its charge the stable one. The cell has one defect for about 100 O, and a uniform background cancels any charge. Its O are matched to the perfect film's by the least movement, which also names any vacant site, and a distance from the defect is from the nearest of that site and its H. r²SCAN and LAK are meta-GGAs, and HSE06 is a screened hybrid. A shift is a core electron's binding energy, as XPS sees it, less its element's mean in the perfect cell. An initial-state shift has no hole, and is that of the depth of r²SCAN's 1s level, for the metals too. A shift with the hole comes from the cost in total energy of taking an electron from one atom's O 1s, In 3d, Ga 2p or Zn 2p shell and out of the cell, while the valence electrons relax, without spin, and the atoms and the other core electrons are held. That cost less the 1s level's depth is set against its mean over eight O, or two atoms of that metal, drawn at random from the perfect cell, and the difference is added to the initial-state shift. A defect's cell is aligned with the perfect one on the levels of the half of the atoms that lie furthest from the defect. The atoms described are any hydroxyl's O, the nearest metal to any H on metal and, where electrons are trapped, the nearby metal or pair of metals whose spheres gain most s electrons in r²SCAN. Beside an H, those must also match the metals that hold the electrons in our DFT code. If that leaves no O or no metal, the most changed one is added, which is that within 4 Å whose 1s level the defect moves most, up or down. In, Ga and Zn count as bonded to O within 2.65, 2.35 and 2.5 Å, and to H within 2.45, 2.2 and 2.25, and H to O within 1.3.", "film's_making": "The film is modelled by 8 cubic, periodic and stoichiometric cells of 174 atoms, with no surface and no hydrogen of their own. A learned potential cooled each from a melt, at 10 K/ps from 1,900 to 700 K, at no pressure. r²SCAN relaxed the cells to zero pressure, though a cube keeps a shear stress of about 1 GPa, and aged them: it put a vacancy (neutral, and +2) or a proton at each O, or a hydride beside each metal atom, relaxed, undid that and relaxed again, and kept any form that was over 0.04 eV lower with no O–O or metal–metal bond. A wider search can still find lower ones. A sputtered or ALD film isn't made so, and its structure may differ.", "known_errors": "An initial-state shift can have the wrong sign beside a defect: in our first 450 or so defects, r²SCAN's hole added 0.4 to 1.0 eV at a hydroxyl, and took 0.3 to 1.0 eV from a metal with trapped electrons, 0.2 ± 0.1 from a hydride's metal and 0.1 ± 0.2 from an O beside a vacancy. Beside a charged defect that was alone, with no free carriers, the shifts would be roughly 0.2 eV higher for each positive charge and lower for each negative one, which can be 100% of them, and that isn't added. The few drawn atoms leave the zero of the shifts with a hole unsure by about 0.04 eV, or 8% of a shift of 0.5 eV. In five defects' cells, a cutoff of 600 eV or four k-points moved r²SCAN's shifts by at most 0.01 eV, or 2% of their mean size. Between gases, such shifts were within about 5% of those of PySCF with all electrons, though each metal had only two or three gases. No larger cell was tried, and no second code has repeated a film.", "lab_check": "Against hydroxyls' measured O 1s shifts in eight crystalline hydroxides and oxyhydroxides, r²SCAN's were 14% (0.16 eV) off on average, mostly too small, which passes our bar of 25%. LAK's and HSE06's were 12% off. In amorphous InGaZnO₄, ZnGa₂O₄ and ZnAl₂O₄, seven separations of O 1s from a metal's line, less the same in that metal's own oxide, were 92% (0.23 eV) off in r²SCAN, which misses that bar, though the sources themselves scatter by 0.1 to 0.3 eV. The shifts of metal–metal bonds in GaSe and InSe had the right sign and were 33% too small, but are too few for a test. No shift at a vacancy or a hydride was checked.", "series": "XPS shifts: added H atoms in amorphous In–Ga–Zn oxide (In:Ga:Zn = 1:4:1)", "cell": {"name": "cell 2, site 131", "atoms_with_no_defect": "In12 Ga48 Zn12 O102", "side_Å": 12.82, "film's_density_g/cm³": 5.53}, "charge": "−1", "hydrogen_is": "H on metal", "atoms_within_4_Å_of_the_defect_or_described_below,_by_their_numbers_in_this_cell,_xyz_in_Å": "H 174: 0.00 0.00 0.00; Ga 29: 1.41 0.47 0.47; O 120: -1.25 1.94 0.64; Ga 37: -2.38 0.58 -0.09; O 85: -0.18 -1.25 -2.28; O 131: 2.39 -1.07 0.12; O 172: -0.17 -1.61 2.14; In 0: 0.89 -2.53 0.35; O 149: -1.57 1.47 -1.74; Ga 21: -0.43 0.54 -2.78; O 73: 2.14 1.99 -0.25; O 142: 1.64 0.79 2.32; O 95: -2.83 -1.03 -1.00; O 151: -2.78 -0.28 1.72; Ga 32: 0.54 -0.30 3.30; O 81: -0.88 -3.25 -0.33; Ga 48: -1.68 -2.37 -1.75; Ga 46: -1.05 3.11 -0.88; Zn 65: -1.33 2.10 2.47; Ga 24: -2.03 -1.78 2.47; O 162: 1.05 1.55 -3.38; O 107: 3.16 -0.12 -2.38; Ga 17: 3.16 -1.81 -1.62", "about_this_form": ["This form came from a search for H on metal, which usually isn't the lowest at this charge: in r²SCAN a hydroxyl beside a metal–metal bond is often lower."], "atoms": [{"line": "O 1s of atom 120", "is": "the most changed O within 4 Å", "neighbours_(and_how_many_O_each_metal_has)": "Zn at 1.84 Å (4 O), Ga at 1.92 Å (5 O), Ga at 1.93 Å (5 O)", "from_the_defect_Å": 2.4, "in_the_perfect_film": "Ga at 1.88 Å (4 O), Zn at 1.91 Å (4 O), Ga at 1.91 Å (5 O)", "moved_from_there_Å": 1.1, "initial-state_shift_in_r²SCAN_eV": -0.68, "of_which_the_change_from_the_perfect_film_eV": -0.88, "shift_with_the_hole_eV": {"r²SCAN": -0.73, "LAK": -0.76, "HSE06": -0.77}}, {"line": "Ga 2p of atom 29", "is": "the nearest metal to an H on metal", "neighbours": "O at 1.83, 1.86 and 1.89 Å; H at 1.56 Å; nearest metal Zn at 2.99 Å", "from_the_defect_Å": 1.56, "in_the_perfect_film": "O at 1.80, 1.83, 1.87 and 1.88 Å; nearest metal Ga at 2.96 Å", "moved_from_there_Å": 0.41, "initial-state_shift_in_r²SCAN_eV": -0.27, "of_which_the_change_from_the_perfect_film_eV": 0.01, "shift_with_the_hole_eV": {"r²SCAN": -0.38, "LAK": -0.39, "HSE06": -0.41}}], "other_atoms_within_4_Å": {"columns": "the atom (and its neighbours), its distance from the defect in Å, its initial-state shift in r²SCAN, and the change in that from the perfect film, in eV", "rows": ["Ga 37 (5 O) 2.45 -0.05 -0.24", "O 85 (Ga3) 2.61 -0.57 -0.04", "O 131 (InGa2, was InGa) 2.62 -0.61 0.14", "O 172 (InGa2Zn) 2.69 0.33 0.05", "In 0 (5 O) 2.70 -0.09 0.22", "O 149 (Ga3) 2.76 -0.26 -0.67", "Ga 21 (4 O) 2.87 -0.27 -0.23", "O 73 (Ga2Zn) 2.93 0.01 -0.05", "O 142 (Ga3) 2.95 0.24 0.09", "O 95 (Ga3) 3.18 -0.01 -0.17", "O 151 (InGa2) 3.28 -0.02 0.07", "Ga 32 (4 O) 3.36 0.06 0.06", "O 81 (In2Ga) 3.39 -0.54 -0.01", "Ga 48 (5 O) 3.39 -0.34 0.01", "Ga 46 (5 O, was 4 O) 3.40 -0.38 -0.55", "Zn 65 (4 O) 3.51 -0.01 -0.40", "Ga 24 (4 O) 3.66 0.09 0.10", "O 162 (InGa2) 3.86 0.18 -0.09", "O 107 (Ga2Zn) 3.96 -0.40 -0.08", "Ga 17 (5 O, was 4 O) 3.98 -0.59 -0.20"]}, "initial-state_shifts_in_r²SCAN_of_the_cell's_102_O": {"mean_change_from_the_perfect_film_of_the_12_within_4_Å_eV": -0.14, "greatest_eV": {"here": 1.29, "at_the_same_sites_in_the_perfect_film": 1.29}, "number_over_+0.8_eV": {"here": 1, "at_the_same_sites_in_the_perfect_film": 1}}, "rough_addition_to_the_shifts_beside_the_defect_if_it_were_alone,_with_no_background_or_free_carriers,_as_a_point_charge_in_the_film's_calculated_static_permittivity_eV": -0.22, "mean_seconds_for_one_hole_on_16_vCPUs,_with_the_last_two_starting_from_r²SCAN's_orbitals": {"the start in PBEsol": 288, "r²SCAN": 456, "LAK": 430, "HSE06": 3097}, "run_times": ["r²SCAN ground state, with core levels and field gradients, in VASP, 2 runs (174 to 175 atoms): 726 to 947 s each on 16 vCPUs (AMD EPYC).", "single points with a core hole in r²SCAN, then LAK, then HSE06, in VASP, 2 runs (175 atoms): 3,844 to 4,702 s each on 16 vCPUs (Intel Xeon).", "LAK ground state, with core levels and field gradients, in VASP (175 atoms): 724 s on 16 vCPUs (Intel Xeon).", "HSE06 ground state, with core levels and field gradients, in VASP (175 atoms): 3,619 s on 16 vCPUs (AMD EPYC)."]}